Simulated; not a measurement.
{"title": "The residual resistivity of RhSi (B20) with Si on sites of Rh, 6.2 for each 100 of all its sites, which is 12% of its Rh sites", "composition, at.%": {"Si": 56.2, "Rh": 43.8}, "the perfect crystal": "RhSi (B20), P2_13 (198)", "series": ["The residual resistivity of RhSi (B20) with Si on sites of Rh", "The residual resistivity of RhSi (B20) with defects, about 6 for each 100 of all the crystal's sites", "The residual resistivity of silicides with Si on sites of the other element, about 6 for each 100 of all the crystal's sites"], "method": "The Kubo–Greenwood formula, summed by our own script on the levels and velocities of plane-wave PAW DFT in VASP 6.6.1, in r²SCAN, PBEsol and LDA, all on structures that PBEsol relaxed at 400 eV on 2×2×2 k-points. Each method has one self-consistent run on each cell, on 8 other inequivalent k-points, at 400 eV, with a Gaussian smearing of 0.1 eV and the PBE PAW datasets Si and Rh. The runs have no spin, and no moments were tried. A periodic cell conducts perfectly by itself, so each one's conductivity, as a mean over directions, was summed with an added scattering rate η of 0.1 to 0.5 eV (a Lorentzian's half width), and fitted to 1/(ρ + aη) + cη. The result is the cells' mean ρ, and the extrapolation is our own. The atoms are at rest, so it leaves out phonons, as well as grain boundaries, surfaces, spin–orbit coupling and localisation beyond the cell.", "structures found by": "Three supercells of different shapes each had 96 Si and 96 Rh sites. In each, 12 random Rh atoms were replaced by Si. Each cell was shaken and relaxed on the learned potential PET-MAD, and PBEsol then relaxed its atoms and its cell. The disorder is frozen in, and wasn't annealed. We didn't calculate whether the crystal would hold so much, or would hold it in this form, so a real film may instead have other defects, clusters or a second phase.", "our tests": "We compared about 680 of our results with about 3 defects for each 100 sites, in PBEsol, with the dilute limit by another method and program, which they needn't match exactly. In hosts with ample carriers, about 530 defects with no spin gave a median of 0.99 times that limit, with four fifths between 0.78 and 1.22 times, and all between 0.3 and 2.5. Another 70 weak scatterers, whose limit is under 5 µΩ·cm, gave 0.8 to 2.3 times, and 34 that were run with spin 0.2 to 1.9. In semimetals and other hosts with few carriers, 46 gave 0.1 to 3.3 times. That leaves out the cases that we call unresolved and ten whose guests lay in another place, and no larger amount was compared. The functionals share these errors, so their spread is no bound on them.", "lab check": "This method narrowly passed its lab check on crystals. r²SCAN (or PBEsol, for three with moments) was off by a factor of 1.32 on average, where our limit for passing is 1.35, against the measured residual resistivities of 21 crystals with 2 to 26% of vacancies or solutes. It gave 0.6 to 1.3 times the measured value, but 3.5 times for one nitride whose perfect crystal is unstable. It put in the right order all ten pairs that differ only in amount, and whose measured values differ by over 20%. None had interstitials or exchanged atoms, and none was of NiAl, TiN, Ru, Mo, Rh or Ir.", "doubts": ["Some of these results are doubtful; see the notes after them."], "results": {"r²SCAN": {"the residual resistivity, in µΩ·cm": 287, "the same from each cell alone, µΩ·cm": [319, 276, 267], "the same from η of 0.2 to 0.6 eV, µΩ·cm": 287, "the same for the perfect crystal, which should give zero, µΩ·cm": 49.9, "states at the Fermi level, per eV and atom": 0.29, "the perfect crystal's states there": 0.13}, "PBEsol": {"the residual resistivity, in µΩ·cm": 280, "the same from each cell alone, µΩ·cm": [307, 275, 259], "the same from η of 0.2 to 0.6 eV, µΩ·cm": 280, "the same for the perfect crystal, which should give zero, µΩ·cm": 55.9, "states at the Fermi level, per eV and atom": 0.32, "the perfect crystal's states there": 0.14}, "LDA": {"the residual resistivity, in µΩ·cm": 280, "the same from each cell alone, µΩ·cm": [305, 275, 259], "the same from η of 0.2 to 0.6 eV, µΩ·cm": 279, "the same for the perfect crystal, which should give zero, µΩ·cm": 54.3, "states at the Fermi level, per eV and atom": 0.32, "the perfect crystal's states there": 0.14}}, "the methods' range, as % of their mean": 2, "the resistivity over the number of defects for each 100 of all the sites, µΩ·cm": {"r²SCAN": 46, "PBEsol": 45, "LDA": 45}, "each element's rough share of the states at the Fermi level within the atoms' spheres, in r²SCAN, %": {"Si": 20, "Rh": 80}, "the relaxed cells, in PBEsol": {"density, g/cm³": 7.61, "the perfect crystal's density, g/cm³": 8.51, "swelling over the perfect crystal with as many sites, % by volume (unsure by 0.5 points or more)": 3.9, "the largest principal strain of any cell against the perfect crystal, at equal volumes, % (unsure by up to 2 points)": 4.2, "rms move of the atoms from their sites, Å": 0.32, "shortest and typical distance from an atom of the first element to the nearest of the second, Å": {"Rh–Rh": [2.72, 2.85], "Rh–Si": [2.27, 2.41], "Si–Si": [2.28, 2.64]}}, "the first cell": {"vectors, Å": [[0.111, -9.513, -9.253], [0.331, -9.532, 9.269], [-14.654, 0.331, -0.163]], "atoms, Å": [["Si", -8.4, -12.39, 2.85], ["Si", -7.61, -10.7, 0.55], ["Si", -6.05, -13.45, 1.5], ["Si", -5.42, -10.29, 3.97], ["Si", -8.97, -7.6, -1.73], ["Si", -8.16, -6.13, -4.16], ["Si", -6.43, -7.99, -3.13], ["Si", -5.9, -5.03, -0.46], ["Si", -5.83, -7.91, -0.46], ["Si", -8.91, -7.65, 2.73], ["Si", -8.32, -6.36, 0.21], ["Si", -5.55, -8.67, 2.03], ["Si", -5.89, -4.86, 3.92], ["Si", -6.37, -6.31, 1.4], ["Si", -8.92, -7.78, 7.48], ["Si", -8.25, -6.11, 5.0], ["Si", -6.74, -8.39, 6.14], ["Si", -4.99, -14.99, -0.94], ["Si", -7.92, -14.81, -1.74], ["Si", -9.24, -3.38, -1.86], ["Si", -7.91, -10.96, 4.98], ["Si", -6.31, -3.75, -3.05], ["Si", -5.46, -9.4, 8.4], ["Si", -8.04, -10.53, 7.46], ["Si", -8.92, -12.11, -6.02], ["Si", -8.11, -1.09, 0.69], ["Si", -6.41, -3.36, 1.69], ["Si", -5.64, -9.88, -5.48], ["Si", -9.01, -3.66, 0.88], ["Si", -8.22, -11.95, -1.68], ["Si", -7.91, -10.64, -3.82], ["Si", -6.52, -13.2, -3.1], ["Si", -5.18, -10.38, -0.75], ["Si", -8.99, -7.57, -6.33], ["Si", -7.85, -15.68, 0.74], ["Si", -6.65, -8.36, -7.88], ["Si", -5.21, -14.86, 3.74], ["Si", -3.67, -12.65, 3.03], ["Si", -2.88, -11.28, 0.73], ["Si", -1.22, -13.73, 1.5], ["Si", -0.42, -10.54, 3.98], ["Si", -3.49, -8.0, -1.56], ["Si", -3.03, -6.3, -3.86], ["Si", -1.38, -8.82, -3.04], ["Si", -0.64, -5.67, -0.7], ["Si", -3.39, -5.17, -0.59], ["Si", -4.31, -6.96, 4.21], ["Si", -2.94, -6.74, 1.15], ["Si", -1.35, -8.86, 1.68], ["Si", -0.25, -5.83, 4.06], ["Si", -4.03, -7.3, 6.8], ["Si", -2.32, -6.36, 5.46], ["Si", -1.15, -9.08, 6.33], ["Si", -0.38, -15.08, -0.64], ["Si", -3.48, -9.07, 4.73], ["Si", -4.33, -2.48, -1.98], ["Si", -2.56, -11.36, 5.45], ["Si", -1.7, -4.18, -2.96], ["Si", -0.81, -0.98, -0.65], ["Si", -4.08, -4.12, 2.5], ["Si", -2.9, -2.01, 1.38], ["Si", -1.3, -4.22, 1.72], ["Si", -0.66, -10.32, -5.39], ["Si", -3.65, -12.73, -1.7], ["Si", -3.14, -10.59, -4.06], ["Si", -1.44, -13.57, -3.47], ["Si", -0.48, -10.4, -0.77], ["Si", -4.2, -12.86, -4.19], ["Si", -4.12, -7.58, -6.22], ["Si", -2.8, -16.0, 0.63], ["Si", -1.34, -8.97, -7.56], ["Si", -0.72, -5.65, -5.37], ["Si", -3.65, -9.08, -8.77], ["Si", -13.51, -12.79, 2.95], ["Si", -12.48, -10.75, 0.22], ["Si", -10.95, -13.35, 1.65], ["Si", -10.09, -10.01, 3.62], ["Si", -12.67, -10.23, 2.86], ["Si", -12.78, -13.07, 0.2], ["Si", -13.74, -7.61, -1.77], ["Si", -12.92, -6.21, -4.02], ["Si", -11.3, -8.47, -3.18], ["Si", -10.64, -5.19, -0.92], ["Si", -13.49, -7.61, 2.87], ["Si", -12.83, -6.11, 0.61], ["Si", -11.34, -8.58, 1.55], ["Si", -10.38, -5.14, 3.84], ["Si", -13.54, -7.83, 7.62], ["Si", -12.64, -6.2, 5.29], ["Si", -11.18, -8.6, 6.04], ["Si", -10.44, -14.81, -0.77], ["Si", -13.86, -2.99, -1.69], ["Si", -12.6, -11.08, 5.4], ["Si", -11.46, -3.79, -3.26], ["Si", -10.68, -0.54, -0.82], ["Si", -13.63, -2.91, 2.98], ["Si", -12.92, -1.43, 0.58], ["Si", -11.51, -3.68, 1.47], ["Si", -10.43, -9.98, -5.4], ["Si", -13.81, -12.25, -1.84], ["Si", -12.89, -10.91, -4.09], ["Si", -11.22, -13.26, -3.07], ["Si", -10.52, -9.78, -0.94], ["Si", -10.58, -12.23, -0.74], ["Si", -13.77, -7.7, -6.37], ["Si", -12.68, -15.82, 0.6], ["Si", -11.36, -8.52, -7.79], ["Si", -10.22, -14.83, 3.76], ["Rh", -5.31, -11.13, 1.59], ["Rh", -6.13, -12.56, 3.94], ["Rh", -7.65, -9.85, 2.82], ["Rh", -8.65, -13.43, 0.2], ["Rh", -4.93, -6.32, -2.18], ["Rh", -7.77, -5.31, -1.98], ["Rh", -8.96, -8.5, -3.96], ["Rh", -6.64, -7.18, 3.53], ["Rh", -8.05, -4.81, 2.82], ["Rh", -9.13, -8.63, 0.5], ["Rh", -5.88, -15.6, -3.22], ["Rh", -6.6, -16.82, -0.82], ["Rh", -8.92, -8.56, 5.16], ["Rh", -5.95, -10.68, 6.41], ["Rh", -7.25, -2.88, -0.62], ["Rh", -8.83, -13.38, 5.03], ["Rh", -5.7, -10.51, -7.91], ["Rh", -6.62, -12.05, -5.28], ["Rh", -8.08, -9.81, -6.29], ["Rh", -5.35, -11.0, -3.03], ["Rh", -6.0, -12.72, -0.79], ["Rh", -7.4, -9.53, -1.63], ["Rh", -8.88, -13.19, -3.84], ["Rh", -5.15, -15.82, 1.45], ["Rh", -6.58, -7.49, -5.46], ["Rh", -7.7, -14.72, 2.84], ["Rh", -8.74, -18.03, 0.59], ["Rh", 0.22, -11.66, 1.63], ["Rh", -1.2, -12.84, 3.91], ["Rh", -2.56, -10.48, 3.02], ["Rh", -3.69, -13.56, 0.7], ["Rh", -0.69, -6.45, -3.03], ["Rh", -1.32, -8.02, -0.68], ["Rh", -4.23, -8.46, -3.98], ["Rh", -0.4, -6.58, 1.68], ["Rh", -1.17, -8.13, 4.04], ["Rh", -2.5, -5.64, 3.21], ["Rh", -3.68, -8.97, 0.66], ["Rh", -0.17, -6.79, 6.43], ["Rh", -1.3, -17.79, -0.58], ["Rh", -2.56, -14.98, -1.59], ["Rh", -0.3, -11.43, 6.37], ["Rh", -1.65, -3.42, -0.55], ["Rh", -3.45, -9.58, 7.07], ["Rh", -4.08, -4.11, -3.97], ["Rh", -0.51, -1.91, 1.78], ["Rh", -2.33, -12.28, -5.52], ["Rh", -3.33, -9.76, -6.42], ["Rh", -4.5, -3.23, 0.25], ["Rh", -0.66, -11.32, -3.23], ["Rh", -1.35, -12.62, -0.62], ["Rh", -2.83, -10.34, -1.69], ["Rh", -0.33, -16.07, 1.59], ["Rh", -1.54, -7.99, -5.31], ["Rh", -2.75, -15.01, 2.96], ["Rh", -9.88, -11.19, 1.48], ["Rh", -11.27, -12.16, 3.75], ["Rh", -10.47, -6.16, -3.14], ["Rh", -11.45, -7.5, -0.73], ["Rh", -12.91, -5.28, -1.78], ["Rh", -13.79, -8.54, -4.13], ["Rh", -10.27, -5.78, 1.38], ["Rh", -11.16, -7.55, 3.76], ["Rh", -12.66, -5.24, 2.95], ["Rh", -13.72, -8.68, 0.61], ["Rh", -10.19, -15.6, -3.02], ["Rh", -11.09, -17.25, -0.85], ["Rh", -12.71, -14.69, -1.59], ["Rh", -13.42, -8.84, 4.96], ["Rh", -10.05, -11.03, 6.16], ["Rh", -11.5, -2.87, -0.86], ["Rh", -12.62, -10.06, 7.53], ["Rh", -13.79, -3.88, -4.05], ["Rh", -10.39, -1.57, 1.45], ["Rh", -11.25, -12.32, -5.34], ["Rh", -12.66, -10.01, -6.41], ["Rh", -13.76, -3.82, 0.58], ["Rh", -10.36, -10.93, -2.98], ["Rh", -12.81, -9.88, -1.94], ["Rh", -13.62, -13.33, -4.02], ["Rh", -10.22, -15.64, 1.47], ["Rh", -11.33, -7.63, -5.46], ["Rh", -12.59, -14.94, 2.93], ["Rh", -13.78, -8.65, -8.65]]}, "notes_on_the_results": {"doubts": ["The perfect crystal should give zero, but gives 50 µΩ·cm in r²SCAN, 56 µΩ·cm in PBEsol and 54 µΩ·cm in LDA, as the fit can take low transitions between a crystal's own bands for scattering. But these cells' spectrum in PBEsol is flat on average up to 0.3 eV, and each method's value is within 10% of what its lowest 0.05 eV gives with no fit, so the fit probably doesn't err so here.", "The perfect crystal has few or slow carriers, which so few k-points sample poorly, so with few or weak defects the value may be off severalfold.", "In the relaxation up to 17% of a cell's atoms on sites moved by over 0.6 Å, so the lattice has partly rebuilt itself, and the name says only how it began.", "A cell changed its shape by 4%, which a film's surroundings might not allow.", "A relaxation stopped early, with forces of up to 0.13 eV/Å and pressures of up to 0.2 GPa."]}, "run_times": ["relaxations with the learned potential PET-MAD, and not DFT, 4 runs (192 atoms): 40 to 166 s each on 4 vCPUs (AMD EPYC, Intel Xeon).", "PBEsol relaxation, in VASP, 11 runs (192 atoms): 723 to 4,704 s each on 32 vCPUs (AMD EPYC, Intel Xeon).", "r²SCAN single point with optical matrix elements, in VASP, 6 runs (192 atoms): 1,484 to 2,441 s each on 32 vCPUs (AMD EPYC, Intel Xeon).", "PBEsol single point with optical matrix elements, in VASP, 6 runs (192 atoms): 825 to 2,107 s each on 32 vCPUs (AMD EPYC, Intel Xeon).", "LDA single point with optical matrix elements, in VASP, 6 runs (192 atoms): 865 to 1,853 s each on 32 vCPUs (AMD EPYC, Intel Xeon)."]}